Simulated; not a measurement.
{"formula": "BaGa2Si2O8", "space_group": "C2/c", "property": "relaxed structure and ground state", "method": {"name": "r²SCAN+D4", "program": "dft", "in_general": "The crystal is relaxed with density functional theory in a plane-wave PAW code, using r²SCAN+D4, with spin. That is r²SCAN, a meta-GGA functional, with the D4 correction for dispersion forces. DFT starts from a learned potential's guess (PET-MAD or PET-OMat) where that lies near the starting structure, and from the starting structure too where the guess goes far. A few collinear magnetic orders are tried wherever a moment survives, and the relaxation keeps the starting symmetry unless such an order lowers it. All this is at 0 K, for perfectly ordered crystals, without zero-point energy, spin–orbit coupling or a Hubbard U. D4 adds an attraction between pairs of atoms, whose strength goes by their elements, their numbers of neighbours and their estimated charges, and a term for triples. For many elements the pairs' strength can change abruptly with the number of neighbours, which put steps of up to 40 meV per atom in the energies of their measured crystals as we scaled the cells. Such steps turned up with Be, Na, Mg, K, Ca, Cr, Mn, Fe, Co, Ni, Rb, Sr, Tc, Ru, Pd, In, Sn, Cs, Ba, Eu, Re, Os, Tl and Pb, though seldom with some of them. Smaller ones, of up to about 7 meV per atom, also turned up with some of the other elements, most often Mo and W."}, "notes": ["The dispersion term of r²SCAN+D4 can change abruptly with an atom's number of neighbours. As we scaled measured crystals' cells, this put steps of up to 10 meV per atom in the energies of some with Ba. We didn't check this crystal or its elements' references for such a step. One could make its cell and energy wrong."], "structure": {"cell": {"a": 13.458, "b": 13.21, "c": 8.717, "beta": 100.88}, "sites": [["Ba", "8f", 0.186, 0.2497, 0.2151], ["Ga", "8f", 0.0761, 0.1236, 0.5327], ["Ga", "8f", 0.13, 0.4341, 0.8851], ["Si", "8f", 0.0766, 0.362, 0.5192], ["Si", "8f", 0.1446, 0.0705, 0.9041], ["O", "8f", 0.0448, 0.3677, 0.9917], ["O", "8f", 0.0606, 0.1161, 0.9979], ["O", "8f", 0.1067, 0.2494, 0.4671], ["O", "8f", 0.1157, 0.4306, 0.3873], ["O", "8f", 0.136, 0.0513, 0.3967], ["O", "8f", 0.1383, 0.3837, 0.6942], ["O", "8f", 0.1421, 0.1195, 0.7336], ["O", "8f", 0.2502, 0.116, 0.004]], "relaxed_in": "r²SCAN+D4", "starting_structure": "a measured one from the Crystallography Open Database", "before_relaxation": {"space_group": "C2/c", "cell": {"a": 13.468, "b": 13.212, "c": 8.726, "beta": 100.88}, "sites": [["Ba", "8f", 0.1848, 0.2497, 0.2153], ["Ga", "8f", 0.0763, 0.1245, 0.5335], ["Ga", "8f", 0.1311, 0.4343, 0.8858], ["Si", "8f", 0.0763, 0.3628, 0.5206], ["Si", "8f", 0.144, 0.0694, 0.9024], ["O", "8f", 0.0448, 0.3687, 0.9911], ["O", "8f", 0.0597, 0.1175, 0.9943], ["O", "8f", 0.1061, 0.2502, 0.4688], ["O", "8f", 0.1159, 0.4308, 0.3897], ["O", "8f", 0.1349, 0.0521, 0.398], ["O", "8f", 0.1383, 0.3838, 0.6954], ["O", "8f", 0.1434, 0.1179, 0.7317], ["O", "8f", 0.2499, 0.1159, 0.0041]]}}, "values": {"volume_Å3_per_atom": 14.63, "density_g_per_cm3": 4.02, "formation_energy_eV_per_atom": -2.809, "band_gap_eV": 4.85, "least_direct_gap_eV": 4.86, "magnetic_order": "none"}, "measured": ["Measured at an unlisted temperature: a = 13.468 Å, b = 13.212 Å, c = 8.726 Å and β = 100.88° (Kroll et al., Acta Crystallographica B 34, 359, 1978; COD 2106371). The relaxed volume is 0.2% smaller. In the measured cell, the relaxed fractional coordinates put every atom within 0.04 Å of its measured place."], "notes_on_the_results": {"notes": ["Relaxed BaGa₂Si₂O₈: space group C2/c, 52 atoms in the primitive cell, 14.63 Å³ per atom, 4.02 g/cm³", "Neighbours: Ba has 9 O at 2.62 to 3.20 Å [1 more O at 3.54 Å]. Ga1 and Ga2 have 4 O at 1.80 to 1.84 Å [GaO₄, with angles of 97 to 116°]. Si1 and Si2 have 4 O at 1.61 to 1.64 Å [SiO₄ tetrahedron, angles 100 to 116°]. O1, O2, O3 and O7 have 1 Si at 1.62 to 1.63 Å, 1 Ga at 1.81 to 1.83 Å (Si–O–Ga 131 to 145°) and 1 Ba at 2.62 to 2.90 Å. O4, O5 and O6 have 1 Si at 1.61 to 1.63 Å, 1 Ga at 1.80 to 1.82 Å (Si–O–Ga 122 to 145°) and 1 Ba at 2.94 to 3.20 Å. O8 has 1 Si at 1.64 Å, 1 Ga at 1.84 Å (Si–O–Ga 137°) and 2 Ba at 2.80 and 2.85 Å. The shortest Ga–Si distance is 3.01 Å, Ba–Si 3.56 Å, Ba–Ga 3.69 Å and Ga–Ga 3.83 Å.", "Formation energy: −2.809 eV per atom, from bcc Ba (space group Im-3m), α-Ga (space group Cmce), Si (space group Fd-3m) and O₂ molecules.", "Magnetism: no moments survive from a start with parallel spins.", "Band gap (r²SCAN+D4): 4.85 eV, indirect, from the zone-boundary point k = (1, 0, 0) to Γ. The least direct gap is 4.86 eV, at Γ. Here k is in the reciprocal axes of the conventional cell."]}, "run_times": {"this_calculation": ["The learned potential PET-MAD, first guess at the structure, which DFT may not use (52 atoms): 23 s on 4 vCPUs (AMD EPYC).", "r²SCAN+D4 single point, 2 runs (52 atoms): 21 s (18 k-points, spin-polarised) and 23 s (60 k-points) on 16 vCPUs.", "r²SCAN+D4 relaxation (52 atoms, 18 k-points, 5 steps): 24 s on 16 vCPUs (Intel Xeon).", "r²SCAN+D4 single point with band energies, 2 runs (52 atoms, 18 k-points): 28 s (bands at 19 k-points) and 37 s (bands at 58 k-points) on 16 vCPUs.", "Together these used 37 vCPU-minutes."]}}